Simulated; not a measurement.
{"formula": "Pt2PdAl", "space_group": "Fmmm", "property": "surface energy and work function", "of": {"face": "(0 0 1)", "termination": "half a plane of PtPd, with PtAl at 1.99 Å beneath it as cut"}, "method": {"name": "r²SCAN on a slab", "program": "dft", "known_error": "In our r²SCAN tests, work functions were 0.2 eV too low on average and up to 0.7 (37 faces of 16 crystals), and five elements' mean surface energies within 21% of measurement; compounds' are untested."}, "notes": ["The surface stress is rough: in our test on one face of a metal, it went from 0.8 to 1.9 N/m with the mesh and the thickness.", "The cut leaves half of one plane on each side, and a face that ends in a whole plane can have very different values.", "The cut breaks 27.1 Pt–Pd (2.75 to 2.79 Å), 13.6 Pd–Al (2.53 to 3.02 Å), 13.6 Pt–Al (2.52 to 3.04 Å), 13.6 Pt–Pt (2.78 Å) and 3.4 Pd–Pd (3.08 Å) bonds per nm², for the two new faces together.", "The slab is bare and stoichiometric. A learned potential (PET-OMat) chose its cut and starting positions, from which r²SCAN relaxed it. A reconstruction may have been missed, and no other thickness was tried.", "The values leave out spin–orbit coupling."], "values": {"surface_energy_J_per_m2": 2.15, "work_function_eV": 4.66, "tensile_surface_stress_averaged_over_directions_N_per_m": 1.1, "outer_atoms_move_out_from_slab_middle_A": {"Pt": -0.37, "Pd": -0.23}}, "structure": {"cell": {"a": 7.648, "b": 7.71, "c": 7.958}, "sites": [["Pt", "8f", 0.25, 0.25, 0.25], ["Pt", "8h", 0, 0.2044, 0], ["Pd", "8g", 0.2987, 0, 0], ["Al", "8i", 0, 0, 0.2477]], "relaxed_in": "r²SCAN", "starting_structure": "a calculated one from the Alexandria database", "slab": {"atoms": 24, "thickness_A": 11.9, "surface_cell": {"a": 5.43, "b": 5.43, "gamma": 90.5}}}, "ground_state": {"method": "r²SCAN", "program": "dft", "energy_above_hull_meV_per_atom": 3, "magnetic_order": "none"}, "notes_on_the_results": {"notes": ["Another cut of this face gives 1.96 J/m², as the mean of its two sides."]}, "run_times": {"this_property": ["The learned potential PET-OMat, first guess at the structure, which DFT may not use (8 atoms): 9 s on 4 vCPUs (AMD EPYC).", "The learned potential PET-OMat, screening and relaxations of candidate slabs, 3 runs (at most 112 atoms): from 26 s (1 face) to 3.5 min (12 faces) on 16 vCPUs, summing to 4.8 min.", "r²SCAN relaxation in a fixed cell, 6 runs (24 atoms, 49 k-points, cell with vacuum): from 35 s (4 steps) to 80 s (5 steps) on 16 vCPUs (Intel Xeon), summing to 5.8 min.", "r²SCAN single point, 9 runs: from 21 s (8 atoms, 1,700 k-points) to 65 s (24 atoms, 100 k-points, cell with vacuum) on 16 vCPUs (Intel Xeon), summing to 6.6 min.", "Together these used 4.6 vCPU-hours.", "These runs were for 6 cuts of its faces together."]}}